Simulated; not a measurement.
{"formula": "ScMnSi", "space_group": "P4/nmm", "property": "magnetocrystalline anisotropy and orbital moments", "method": {"name": "r²SCAN with spin–orbit coupling, in the projected form, by second variation, summed by tetrahedra", "program": "dft", "known_error": "On 20 ferromagnetic metals in our tests, given their measured structures and orders, it had the measured easy direction for 16 and the anisotropy constant within a factor of two for 10, but another order can reverse its sign. r²SCAN has no unique form for spins that can tilt. On 60 random magnets with small cells, in the DFT code but with smearing, older PAW data and coarser k-meshes, the spin–orbit part in its multicollinear form, which we trust less, differed from the projected form's by a median of 21%, and had the other sign for 6. In the projected form, second variation came within 10% of self-consistent runs for 56 of the 58 of those that had both."}, "notes": ["In the calculated order, spins are opposed in all of the Mn–Mn pairs at 2.71 Å and in none at 3.84 Å. The real crystal's pattern can be another.", "The anisotropy is for 0 K, and includes the dipolar energy. We haven't tested the orbital moments against measurements.", "The remaining notes are on the crystal's structure and ground state.", "r²SCAN can give a metal moments that are too large, or that the real one lacks, and can choose the wrong order.", "r²SCAN's large moments on Mn made several metals' volumes over 5% too large in our tests."], "caution": "The crystal's structure or ground state is in some doubt; see the notes after the results.", "values": {"anisotropy_constant_MJ_per_m3": 0.087, "anisotropy_energy_meV_per_magnetic_atom": 0.027, "easy_axis": "c", "direction_is_clear_of_the_k_point_error": false, "orbital_moments_μB": {"spins along c": {"Mn": 0.012}, "spins along a": {"Mn": 0.018}}}, "structure": {"origin_choice": 2, "cell": {"a": 3.839, "c": 6.803}, "sites": [["Sc", "2c", 0.25, 0.25, 0.3456], ["Mn", "2a", 0.75, 0.25, 0], ["Si", "2c", 0.25, 0.25, 0.7624]], "relaxed_in": "r²SCAN", "starting_structure": "a calculated one from the Open Quantum Materials Database"}, "ground_state": {"method": "r²SCAN", "program": "dft", "energy_above_hull_meV_per_atom": 33, "magnetic_order": "antiferromagnetic"}, "notes_on_the_results": {"notes": ["Spin–orbit coupling is added to the collinear state by second variation. In r²SCAN the spin moments within atomic spheres are Mn ±3.31 μB.", "The easy axis comes out as c. Spins at right angles to it, along a, cost 0.0271 meV per magnetic atom more, so K = 0.087 MJ/m³, to within about 0.057 from the k-points and how they are summed. K is too near its error, so which direction is easier isn't settled.", "In meV per magnetic atom, the energy along a less that along c is made of −0.035 from spin–orbit coupling in second variation with smearing, −0.003 from removing the smearing and +0.065 from the dipolar fields between the atoms (without a sample's shape). Half the change in each element's spin–orbit energy is Sc +0.012, Mn −0.044, Si −0.003. That splits what two elements cause together equally between them, and would add up to the first part if second order were exact.", "Orbital moments are means over a site's atoms, projected on orthogonalised (Löwdin) atomic orbitals, in second variation, and positive where parallel to the atom's spin.", "The dipolar part is summed over the spin density of the run without spin–orbit coupling. It leaves out each atom's field on itself, taking an atom to be all the points that lie nearest to it. With touching spheres as the atoms, it would be +0.064 meV per magnetic atom, in place of +0.065.", "In its projected form, r²SCAN sees the spin density only along the direction that is being tested, so a tilt of the spins away from that direction has no exchange field.", "The finest k-mesh has 3,456 points. The directions' energies are summed on it by tetrahedra, which have no smearing but converge more slowly with the k-mesh. The density, the spin and orbital moments and the elements' shares have a Gaussian smearing of 0.1 eV. The PAW data and the cutoff, of 528 eV, are the defaults of the DFT code.", "The remaining notes are on the crystal's structure and ground state.", "The crystal lies 33 meV per atom above another structure of this formula, one built by analogy with a form of ScFeSi, in space group Pnma.", "Another structure of this formula, one from the Materials Project in space group P-62m, lies 24 meV per atom below the crystal."]}, "run_times": {"this_property": ["r²SCAN single point (6 atoms, 432 k-points, spin-polarised): 15 s on 4 vCPUs (Intel Xeon).", "NumPy and SciPy, dipolar sum over the spin density: 3 s on 4 vCPUs (Intel Xeon).", "r²SCAN single point with force-theorem magnetic anisotropy, continued from the converged state (6 atoms, 432 k-points, 3,456-point k-mesh for the non-self-consistent bands, spin-polarised): 2.5 min on 4 vCPUs (Intel Xeon).", "Together these used 11 vCPU-minutes."]}}